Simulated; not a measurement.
{"formula": "Ti12InSn3", "space_group": "Pmmm", "property": "Mössbauer parameters", "of": {"nucleus": "119Sn"}, "method": {"name": "r²SCAN", "program": "dft", "known_error": "In our tests its isomer shifts missed 27 measured ones by 0.12 mm/s on average, and its splittings were typically a quarter off, and too large for tin(II)."}, "notes": ["The parameters are for atoms at rest. Velocities are for the γ ray of 23.87 keV. The splitting has the sign of eQVzz, for the excited level's tabulated quadrupole moment Q of −132 mb (Stone, IAEA, INDC(NDS)-0833, 2021). A site's number counts its element's sites in the structure's order.", "The hyperfine field rests on the calculated magnetic order, leaves out its orbital and dipolar parts, and isn't given as a value. At Sb in Pd₂MnSb it was 15% too large (Phys. Rev. C 13, OSTI 7362589).", "The isomer shift is against CaSnO₃ or SnO₂, from the density at the nucleus by a straight line that is fitted to the measured shifts of 27 sites. How well it ranks similar crystals hasn't been tested.", "Spin–orbit coupling is left out, which can move the gradients at and beside In and Sn. In our tests it moved some heavy elements' by next to nothing, and Bi's in Bi₂Se₃ by over half.", "The gradients are those of the magnetic state, whose order, uneven filling of the orbitals or slight distortion can give a site a gradient or an asymmetry that the structure's symmetry forbids.", "The remaining notes are on the crystal's structure and ground state.", "r²SCAN can give a metal moments that are too large, or that the real one lacks, and can choose the wrong order."], "structure": {"cell": {"a": 5.273, "b": 5.274, "c": 10.546}, "sites": [["Ti", "2i", 0.2502, 0, 0], ["Ti", "2j", 0.25, 0, 0.5], ["Ti", "2r", 0, 0.5, 0.1253], ["Ti", "2r", 0, 0.5, 0.3751], ["Ti", "4v", 0.5, 0.2499, 0.2499], ["In", "1f", 0.5, 0.5, 0], ["Sn", "1h", 0.5, 0.5, 0.5], ["Sn", "2q", 0, 0, 0.2503]], "relaxed_in": "r²SCAN", "starting_structure": "a calculated one from the Alexandria database"}, "values": {"sites": {"Sn1": {"isomer_shift_mm_per_s": 1.48, "quadrupole_splitting_mm_per_s": -0.01, "Vzz_1e21_V_per_m2": 0.075, "asymmetry": 0.63, "Vzz_axis": "along a", "contact_hyperfine_field_T": null}, "Sn2": {"isomer_shift_mm_per_s": 1.49, "quadrupole_splitting_mm_per_s": 0.0, "Vzz_1e21_V_per_m2": -0.044, "asymmetry": 0.44, "Vzz_axis": "along b", "contact_hyperfine_field_T": null}}, "mean_isomer_shift_mm_per_s": 1.48}, "ground_state": {"method": "r²SCAN", "program": "dft", "energy_above_hull_meV_per_atom": 3, "magnetic_order": "ferromagnetic"}, "notes_on_the_results": {"notes": ["At Sn1 the calculation gives a contact hyperfine field of −36.2 T, counted as positive along the crystal's net spin moment.", "At Sn2 the calculation gives a contact hyperfine field of −36.4 T, counted as positive along the crystal's net spin moment.", "By Löwdin's projections, Sn1's valence shell holds 1.37 s and 3.50 p electrons, of which the p orbital along the axis of Vzz holds 1.17 electrons, and the two across it 1.17 each on average; Sn2's valence shell holds 1.37 s and 3.49 p electrons, of which the p orbital along the axis of Vzz holds 1.17 electrons, and the two across it 1.16 each on average. These counts move charge from anions to cations, so they compare only between sites with like neighbours, and to about 0.03 electron. In our tests an imbalance of under 0.2 electron followed the gradient poorly. In a few test crystals an s electron was worth about +3.6 mm/s of shift, and a p electron −0.4."]}, "run_times": {"this_property": ["r²SCAN single point with electric field gradients, with its SCF unconverged, 2 runs (16 atoms, 648 k-points, spin-polarised): 7.7 to 14 min each on 16 vCPUs (AMD EPYC).", "r²SCAN single point with electric field gradients (16 atoms, 648 k-points, spin-polarised): 8.1 min on 32 vCPUs (AMD EPYC).", "r²SCAN single point with electric field gradients (16 atoms, 294 k-points, spin-polarised): 8.5 min on 16 vCPUs (AMD EPYC).", "r²SCAN single point (16 atoms, 384 k-points, spin-polarised): 8.8 min on 32 vCPUs (AMD EPYC).", "Together these used 17 vCPU-hours."]}}